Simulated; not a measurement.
{"formula": "La3TaO7", "space_group": "Cmmm", "property": "elastic stiffness", "method": {"name": "r²SCAN, from the stresses under strains of about 1% with the atoms relaxed, at 0 K", "program": "dft", "known_error": "In our tests of r²SCAN on semiconductors and insulators without moments, the bulk modulus was typically 6% from the measured one (167 crystals), and the shear modulus 4%, mostly too high (57)."}, "notes": ["The constants are the independent ones, in Voigt's notation, with x along a and y in the plane of a and b.", "The first three moduli are a polycrystal's, as Hill's means of Reuss's and Voigt's bounds, and they give the sound speeds and the Debye temperature. The hydrostatic bulk modulus is a single crystal's, in the limit of zero pressure. The minimum conductivity is Cahill's estimate of what vibrations alone would carry in the same solid fully disordered, at high temperature, and isn't the crystal's.", "An elastically stable crystal can still have unstable vibrations.", "The values leave out spin–orbit coupling.", "The remaining notes are on the crystal's structure and ground state.", "In a wide-gap oxide of Ti, V, Nb, Ta, Mo or W, the gap in r²SCAN is typically 0 to 15% below the measured edge of absorption, by our tests.", "With spin–orbit coupling a gap in r²SCAN is usually too narrow, so it needn't be nearer the real one than the gap without."], "structure": {"cell": {"a": 7.689, "b": 11.12, "c": 3.957}, "sites": [["La", "2a", 0, 0, 0], ["La", "4f", 0.25, 0.25, 0.5], ["Ta", "2b", 0.5, 0, 0], ["O", "2c", 0.5, 0, 0.5], ["O", "4j", 0, 0.1301, 0.5], ["O", "8p", 0.1905, 0.377, 0]], "relaxed_in": "r²SCAN", "starting_structure": "a calculated one from the Alexandria database"}, "values": {"bulk_modulus_GPa": 148, "shear_modulus_GPa": 74.6, "young_modulus_GPa": 192, "poisson_ratio": 0.28, "elastically_stable": true, "elastic_constants_GPa": {"C11": 196, "C12": 83.1, "C13": 95.3, "C22": 226, "C23": 129, "C33": 362, "C44": 97.3, "C55": 70.0, "C66": 58.2}, "density_g_per_cm3": 6.97, "hydrostatic_bulk_modulus_GPa": 142, "bulk_modulus_bounds_GPa": [142, 155], "shear_modulus_bounds_GPa": [72.3, 76.8], "universal_anisotropy_index": 0.41, "bulk_over_shear_modulus": 1.99, "young_moduli_along_x_y_z_GPa": [157, 166, 274], "linear_compressibilities_along_x_y_z_per_TPa": [3.57, 2.6, 0.9], "longitudinal_sound_speed_km_per_s": 5.97, "transverse_sound_speed_km_per_s": 3.27, "mean_sound_speed_km_per_s": 3.65, "debye_temperature_K": 437, "minimum_lattice_thermal_conductivity_W_per_m_K": 1.1}, "ground_state": {"method": "r²SCAN", "program": "dft", "energy_above_hull_meV_per_atom": 25, "magnetic_order": "none"}, "notes_on_the_results": {"notes": ["The remaining notes are on the crystal's structure and ground state.", "The crystal lies 25 meV per atom above another structure of this formula, one from the Materials Project in space group Cmcm."]}, "run_times": {"this_property": ["r²SCAN relaxation in a fixed cell for the elastic constants, 6 runs (11 atoms, 120 k-points): from 8 s (3 steps) to 20 s (4 steps) on 16 vCPUs (AMD EPYC), summing to 72 s."]}}